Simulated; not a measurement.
{"formula": "C16H14F3N3O3", "space_group": "P-1", "property": "relaxed structure and formation energy", "method": {"name": "r²SCAN+rVV10", "program": "dft", "known_error": "On molecular and organic crystals with hydrogen in our tests, none with a Hubbard U, it put 14 formation energies 0.1 eV per atom below their measured enthalpies, and made volumes 5% too small, on average. Its competing phases and elements may have used any of our builds. Put on one zero, their energies agreed within 0.13 meV per atom in nine of ten, but about one magnetic run in fifty ended in another state."}, "notes": ["The hull is built from a list of measured and predicted phases of these elements, in the same method. Most of those were relaxed by a learned potential and then loosely by DFT, which in a few left the potential's cell as it was.", "The formation energy leaves out zero-point energy, which matters with so much hydrogen.", "The cohesive energy is relative to free atoms, and not to free molecules.", "An organic compound can lie far above the hull and still keep, since its bonds change only over high barriers.", "The groups are judged by their atoms' distances, and leave out bonds to metals.", "A label such as C1 counts that element's sites, in the structure's order.", "The formation energy is relative to graphite, H₂ molecules, O₂ molecules, N₂ molecules and F₂ molecules.", "Our list of phases has no other structure of this formula, so none was compared.", "In a crystal of molecules, the gap in r²SCAN+rVV10 was typically 35 to 45% narrower than by G₀W₀ in our tests."], "structure": {"cell": {"a": 7.174, "b": 8.481, "c": 11.261, "alpha": 90.77, "beta": 103.76, "gamma": 93.97}, "sites": [["C", "2i", 0.0077, 0.4329, 0.2397], ["C", "2i", 0.0239, 0.3188, 0.8784], ["C", "2i", 0.0247, 0.7312, 0.7644], ["C", "2i", 0.106, 0.1636, 0.32], ["C", "2i", 0.1493, 0.6767, 0.38], ["C", "2i", 0.1851, 0.8047, 0.851], ["C", "2i", 0.2012, 0.2533, 0.4369], ["C", "2i", 0.209, 0.4165, 0.438], ["C", "2i", 0.2348, 0.5533, 0.9511], ["C", "2i", 0.263, 0.1149, 0.2557], ["C", "2i", 0.2784, 0.1801, 0.5457], ["C", "2i", 0.2698, 0.6802, 0.5131], ["C", "2i", 0.2883, 0.5094, 0.5428], ["C", "2i", 0.3624, 0.271, 0.6509], ["C", "2i", 0.3682, 0.4364, 0.6505], ["C", "2i", 0.4563, 0.7847, 0.0247], ["H", "2i", 0.0056, 0.7142, 0.3745], ["H", "2i", 0.0786, 0.2323, 0.8256], ["H", "2i", 0.081, 0.2988, 0.9749], ["H", "2i", 0.0968, 0.9997, 0.726], ["H", "2i", 0.1323, 0.6926, 0.1434], ["H", "2i", 0.2195, 0.7519, 0.3241], ["H", "2i", 0.1994, 0.7426, 0.5738], ["H", "2i", 0.2698, 0.0524, 0.5475], ["H", "2i", 0.4109, 0.7419, 0.5206], ["H", "2i", 0.4082, 0.8711, 0.0811], ["H", "2i", 0.4234, 0.2117, 0.7341], ["H", "2i", 0.4349, 0.5054, 0.7335], ["H", "2i", 0.4469, 0.1538, 0.023], ["H", "2i", 0.4713, 0.3067, 0.9203], ["O", "2i", 0.0113, 0.0228, 0.3469], ["O", "2i", 0.2389, 0.9481, 0.8545], ["O", "2i", 0.3061, 0.4811, 0.0418], ["N", "2i", 0.0895, 0.4814, 0.8562], ["N", "2i", 0.1339, 0.5074, 0.3371], ["N", "2i", 0.2921, 0.7082, 0.9357], ["F", "2i", 0.1849, 0.0373, 0.1481], ["F", "2i", 0.372, 0.2406, 0.2324], ["F", "2i", 0.3829, 0.018, 0.3246]], "relaxed_in": "r²SCAN+rVV10", "before_relaxation": {"source": "a measured one from the Crystallography Open Database", "space_group": "P-1", "cell": {"a": 7.484, "b": 8.592, "c": 11.4, "alpha": 92.44, "beta": 104.16, "gamma": 93.76}, "sites": [["C", "2i", 0.0112, 0.4292, 0.2432], ["C", "2i", 0.0197, 0.3261, 0.8713], ["C", "2i", 0.0222, 0.7322, 0.7631], ["C", "2i", 0.1043, 0.1639, 0.3188], ["C", "2i", 0.153, 0.6724, 0.3857], ["C", "2i", 0.1786, 0.8057, 0.85], ["C", "2i", 0.1991, 0.2542, 0.4358], ["C", "2i", 0.2105, 0.4155, 0.4387], ["C", "2i", 0.2273, 0.5568, 0.9435], ["C", "2i", 0.2515, 0.1131, 0.2538], ["C", "2i", 0.2726, 0.1836, 0.5435], ["C", "2i", 0.2754, 0.6776, 0.5156], ["C", "2i", 0.2904, 0.5092, 0.5435], ["C", "2i", 0.356, 0.2748, 0.6482], ["C", "2i", 0.3659, 0.4382, 0.6495], ["C", "2i", 0.4446, 0.7844, 0.0211], ["H", "2i", 0.0294, 0.7073, 0.3855], ["H", "2i", 0.066, 0.2506, 0.8214], ["H", "2i", 0.0661, 0.3066, 0.9571], ["H", "2i", 0.079, 0.994, 0.7195], ["H", "2i", 0.1158, 0.6849, 0.1502], ["H", "2i", 0.2102, 0.7406, 0.3349], ["H", "2i", 0.2176, 0.7333, 0.5728], ["H", "2i", 0.2654, 0.073, 0.5448], ["H", "2i", 0.3988, 0.7305, 0.5203], ["H", "2i", 0.4044, 0.8523, 0.0794], ["H", "2i", 0.4074, 0.2256, 0.7205], ["H", "2i", 0.4235, 0.4995, 0.7218], ["H", "2i", 0.4784, 0.1532, 0.0206], ["H", "2i", 0.4836, 0.2965, 0.9361], ["O", "2i", 0.0126, 0.0257, 0.345], ["O", "2i", 0.231, 0.9466, 0.8555], ["O", "2i", 0.2999, 0.4855, 0.0303], ["N", "2i", 0.084, 0.4861, 0.8499], ["N", "2i", 0.1379, 0.5046, 0.3394], ["N", "2i", 0.2819, 0.7105, 0.9319], ["F", "2i", 0.175, 0.0341, 0.1474], ["F", "2i", 0.3552, 0.2358, 0.2309], ["F", "2i", 0.3682, 0.0197, 0.3202]]}}, "values": {"formation_energy_eV_per_atom": -0.382, "energy_above_hull_meV_per_atom": 257, "cohesive_energy_eV_per_atom": 5.04, "band_gap_eV": 3.04, "gap_is_direct": false, "least_direct_gap_eV": 3.07, "density_g_per_cm3": 1.77, "volume_Å3_per_atom": 8.51, "magnetic_order": "none", "covalent_groups_of_non_metals_per_formula_unit": {"C16H14F3N3O3": 1}, "dimensions_of_bonding": 0, "is_polar": false, "nearest_neighbours_Å": {"H–O": 0.99, "C–H": 1.08, "C–O": 1.22, "C–F": 1.34, "C–N": 1.36, "C–C": 1.38}, "neighbours": {"C1": "2 N at 1.36 and 1.38 Å and 1 C at 1.39 Å", "C2 and C16": "3 H at 1.08 to 1.09 Å and 1 N at 1.46 to 1.47 Å", "C3, C7 and C13": "3 C at 1.38 to 1.51 Å", "C4": "1 O at 1.41 Å and 3 C (1 at 1.50, 1 at 1.51 and 1 at 1.55 Å)", "C5": "2 H at 1.08 and 1.09 Å (109° apart), 1 N at 1.50 Å and 1 C at 1.54 Å (N–C–C 105°)", "C6": "1 O at 1.25 Å, 1 N at 1.39 Å and 1 C at 1.42 Å", "C8": "2 C at 1.38 and 1.39 Å and 1 N at 1.40 Å", "C9": "1 O at 1.22 Å and 2 N at 1.37 and 1.40 Å", "C10": "3 F (1 at 1.34 and 2 at 1.35 Å) and 1 C at 1.55 Å", "C11, C14 and C15": "1 H at 1.08 to 1.09 Å and 2 C at 1.39 to 1.40 Å (C–C–C 119 to 121°)", "C12": "2 H at 1.09 Å (107° apart) and 2 C at 1.50 and 1.54 Å (C–C–C 104°)", "H1, H2, H3, H5, H6, H7, H8, H9, H10, H11, H12, H13 and H14": "1 C at 1.08 to 1.09 Å", "H4": "1 O at 0.99 Å, facing 1 O at 1.64 Å (O–H···O 152°)", "O1": "1 H at 0.99 Å and 1 C at 1.41 Å", "O2 and O3": "1 C at 1.22 to 1.25 Å", "N1, N2 and N3": "3 C at 1.36 to 1.50 Å", "F1, F2 and F3": "1 C at 1.34 to 1.35 Å"}, "lowest_mixture_of_other_formulas": [{"formula": "C", "share_of_atoms": 0.385}, {"formula": "NH4HCO3", "space_group": "Pccn", "share_of_atoms": 0.256, "formation_energy_eV_per_atom": -0.965, "structure_is_from": "the Materials Project"}, {"formula": "NH4HF2", "space_group": "Pmna", "share_of_atoms": 0.205, "formation_energy_eV_per_atom": -1.183, "structure_is_from": "the Materials Project"}, {"formula": "NH4F", "space_group": "P-43m", "share_of_atoms": 0.154, "formation_energy_eV_per_atom": -0.962, "structure_is_from": "our own calculations"}], "energy_above_that_mixture_meV_per_atom": 257}, "measured": ["Measured at 173 K: a = 7.484 Å, b = 8.592 Å, c = 11.400 Å, α = 92.44°, β = 104.16° and γ = 93.76° (Dudkin et al., Organic & biomolecular chemistry, 2013; COD 7152995). The relaxed volume is 6.3% smaller. In the measured cell, the relaxed fractional coordinates put every atom but H within 0.14 Å of its measured place, and every H within 0.25 Å. A measured place of H is often rough, above all where it was found with X-rays, which hardly see H and put it too near the atom that it is bonded to."], "notes_on_the_results": {"notes": ["DFT reaches this structure both by itself and after a learned potential has taken the relaxation's first steps. No distortion of lower symmetry was looked for, except any that an order of spins or orbitals brings, so the crystal may be unstable against one.", "Its volume ends 6% smaller than in the measured structure from which it began. The calculation leaves out thermal and zero-point expansion.", "The strongest bonds, judged by their lengths, form separate C₁₆H₁₄O₃N₃F₃ groups, and the shortest contact between those is H–H at 2.18 Å. Between atoms other than H it is O–F at 2.96 Å.", "The NH₄F in the mixture lies 11 meV per atom below a measured form, which is in space group P6_3mc (COD 2107259).", "No moments survive from a start with parallel spins.", "The band gap is indirect, from the zone-boundary point k = (0.5, 0, 0) to a point near k = (−0.39, 0.27, 0.12). At their nearest, the two edges' k-points lie 0.25 Å⁻¹ apart. The least direct gap lies at the zone-boundary point k = (0.5, 0, −0.5). Here k is in the reciprocal axes of the conventional cell."]}, "run_times": {"relaxation_and_ground_state": ["The learned potential PET-MAD, first guess at the structure, which DFT may not use (78 atoms): 64 s on 4 vCPUs (AMD EPYC).", "r²SCAN+rVV10 single point, 2 runs (78 atoms, spin-polarised): 27 s (12 k-points) and 42 s (18 k-points) on 16 vCPUs (Intel Xeon).", "r²SCAN+rVV10 relaxation, 4 runs (78 atoms): from 10 s (18 k-points, 2 steps) to 86 s (18 k-points, 15 steps) on 16 vCPUs, summing to 3.0 min.", "r²SCAN+rVV10 single point with band energies, 2 runs (78 atoms, 18 k-points): 51 s (bands at 44 k-points) and 67 s (bands at 95 k-points) on 16 vCPUs (Intel Xeon).", "Together these used 1.7 vCPU-hours."]}}